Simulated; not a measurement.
{"film": "amorphous InGaZnO₄", "defect": "one added H", "method": "Plane-wave PAW DFT in VASP 6.6.1, with the potentials In_d, Ga_d_GW, Zn, O and H, at 450 eV, in a periodic amorphous cell of about 72 metal atoms, made self-consistent at the one k-point (¼, ¼, ¼). Each run begins with a rough one in PBEsol, which in a charged cell gives a BRMIX warning, as it starts from neutral atoms. Every run is a single point at a structure that r²SCAN relaxed in our DFT code, in a cell that a learned potential had quenched. A defect's structure is a minimum from a search about one site. It needn't be the lowest there, nor its charge the stable one. The cell has one defect for about 100 O, and a uniform background cancels any charge. Its O are matched to the perfect film's by the least movement, which also names any vacant site, and a distance from the defect is from the nearest of that site and its H. The O K edge is the absorption of X-rays by one O's 1s electron, in the dipole approximation, as the mean of three polarisations. The cell is made self-consistent, without spin, with a whole 1s electron or half of one taken from that O and from the cell, in the meta-GGA r²SCAN or LAK. With that density held, the empty levels are found at four special k-points. A line's energy is its level, plus the cost in total energy of the whole hole in the same functional, plus one constant for each method, which puts crystalline ZnO's highest peak at 537.6 eV, the median of seven published spectra, which span 1.1 eV. Lines are Gaussians, 1 eV wide at half height, and there are no vibrations or excitations of a second electron. Everything is for 528 to 548 eV. The edge is where the cross-section first reaches 0.25 Mb, the mean energy is weighted by it, and a peak is a maximum that stands out by 3% of the highest. An initial-state shift is the depth of r²SCAN's 1s level with no hole, less the mean in the perfect cell. For that, the levels of the half of the atoms that lie furthest from the defect are aligned with the perfect cell's. The O is the hydroxyl's, or at a vacancy the one within 4 Å whose level the vacancy changes most, up or down. It's compared with the O at the same site of the perfect film. A film's spectrum would be the mean over all its O. The initial-state shifts aren't corrected for the charged defect's periodic images or background. In, Ga and Zn count as bonded to O within 2.65, 2.35 and 2.5 Å, and to H within 2.45, 2.2 and 2.25, and H to O within 1.3.", "film's_making": "The film is modelled by 8 cubic, periodic and stoichiometric cells of 168 atoms, with no surface and no hydrogen of their own. A learned potential cooled each from a melt, at 10 K/ps from 1,900 to 700 K, at no pressure. r²SCAN relaxed the cells to zero pressure, though a cube keeps a shear stress of about 1 GPa, and aged them: it put a vacancy (neutral, and +2) or a proton at each O, or a hydride beside each metal atom, relaxed, undid that and relaxed again, and kept any form that was over 0.04 eV lower with no O–O or metal–metal bond. A wider search can still find lower ones. A sputtered or ALD film isn't made so, and its structure may differ.", "known_errors": "At three sites in r²SCAN with a whole hole, a 3×3×3 mesh in place of the four k-points changed the cross-section by 1% on average, and moved the edge and peaks by at most 0.1 eV, though a faint peak can come or go. No larger cell was tried, and no second code has repeated a spectrum.", "lab_check": "Six measured peaks of crystalline β-Ga₂O₃, In₂O₃ and Mg(OH)₂ were compared with our nearest ones. On the scale that we had fixed beforehand, from the highest peaks of ZnO and MgO, r²SCAN's with a whole hole were 1.0 eV off on average, or 30% of the peaks' spacing, which misses our bar of 15%. That matched different peaks of MgO, so after seeing the spectra we set the scale here on ZnO alone. On it the miss is 0.5 eV (15%) with a whole hole in either functional, which is no fresh test. Half a hole does as well on the oxides, but gives no separate first peak in the hydroxide. The heights weren't checked, and we found no measured spectrum of a film like these or of a defect.", "series": "O K edges: added H atoms in amorphous InGaZnO₄", "cell": {"name": "cell 3, site 110", "atoms_with_no_defect": "In24 Ga24 Zn24 O96", "side_Å": 12.92, "film's_density_g/cm³": 5.84}, "charge": "+1", "hydrogen_is": "a hydroxyl", "atoms_within_4_Å_of_the_defect_or_described_below,_by_their_numbers_in_this_cell,_xyz_in_Å": "H 168: 0.00 0.00 0.00; O 118: 0.93 0.31 0.25; O 84: -1.38 -0.54 -0.32; Ga 43: 1.66 -0.48 1.81; In 12: 2.35 -0.35 -1.12; In 18: -1.74 -1.26 1.69; O 98: -0.03 -0.67 2.68; In 4: -2.63 1.12 -0.26; Ga 24: -1.51 -2.19 -1.25; O 134: 0.31 -2.64 -1.40; O 137: 1.09 -0.14 -2.88; O 110: -1.79 2.59 0.87; Zn 52: -0.33 1.10 -3.07; O 77: -1.89 1.84 -2.21; O 130: 3.44 -0.22 0.67; O 153: -1.82 -3.01 0.52; O 143: -3.27 0.23 1.69; O 165: 2.43 -2.18 1.87; O 111: -2.38 -1.32 -2.86; Zn 62: -0.59 3.95 0.09; O 131: 2.22 0.52 3.28", "about_this_form": ["The film doesn't go back once this defect is undone, so its changes include a lasting rearrangement."], "O": "atom 118", "is": "a hydroxyl's O", "neighbours_(and_how_many_O_each_metal_has)": "Ga at 1.89 Å (5 O), In at 2.08 Å (5 O); H at 1.013 Å", "from_the_defect_Å": 1.01, "in_the_perfect_film": "Ga at 1.83 Å (5 O), In at 2.08 Å (6 O), In at 2.25 Å (6 O)", "moved_from_there_Å": 0.81, "initial-state_shift_in_r²SCAN_eV": 0.41, "of_which_the_change_from_the_perfect_film_eV": 0.91, "absorption_in_the_perfect_film": {"cross-section_in_Mb_at_every_0.5_eV_from_528_eV": {"r²SCAN, whole hole": "0.00 0.00 0.00 0.00 0.01 0.06 0.16 0.34 0.53 0.65 0.78 1.07 1.24 0.92 0.64 0.52 0.46 0.45 0.45 0.45 0.45 0.48 0.51 0.55 0.59 0.57 0.48 0.45 0.52 0.57 0.57 0.53 0.54 0.53 0.46 0.38 0.33 0.33 0.36 0.40 0.42", "r²SCAN, half a hole": "0.00 0.00 0.00 0.01 0.03 0.08 0.18 0.34 0.52 0.64 0.74 0.99 1.21 1.14 0.92 0.74 0.67 0.60 0.56 0.53 0.53 0.55 0.58 0.64 0.69 0.63 0.53 0.55 0.64 0.69 0.65 0.65 0.66 0.61 0.51 0.43 0.39 0.40 0.43 0.45 0.47", "LAK, whole hole": "0.00 0.00 0.00 0.00 0.02 0.08 0.19 0.36 0.53 0.66 0.82 1.10 1.17 0.84 0.60 0.50 0.45 0.44 0.44 0.44 0.43 0.44 0.48 0.52 0.56 0.55 0.48 0.44 0.52 0.59 0.56 0.51 0.53 0.52 0.44 0.36 0.32 0.33 0.36 0.40 0.40"}, "peaks_in_eV_(and_Mb)": {"r²SCAN, whole hole": "533.9 (1.25), 540.1 (0.59), 542.7 (0.58)", "r²SCAN, half a hole": "534.1 (1.22), 540.0 (0.69), 542.4 (0.69)", "LAK, whole hole": "533.8 (1.20), 540.2 (0.56), 542.6 (0.59)"}, "edge_eV": {"r²SCAN, whole hole": 531.27, "r²SCAN, half a hole": 531.24, "LAK, whole hole": 531.2}, "mean_energy_eV": {"r²SCAN, whole hole": 538.65, "r²SCAN, half a hole": 538.79, "LAK, whole hole": 538.61}}, "absorption_with_the_defect": {"cross-section_in_Mb_at_every_0.5_eV_from_528_eV": {"r²SCAN, whole hole": "0.00 0.00 0.00 0.00 0.00 0.00 0.00 0.02 0.08 0.19 0.34 0.45 0.50 0.59 0.74 0.84 0.76 0.67 0.57 0.51 0.56 0.66 0.80 1.01 1.17 1.08 0.96 0.89 0.79 0.64 0.54 0.47 0.41 0.40 0.43 0.44 0.44 0.43 0.42 0.43 0.41", "r²SCAN, half a hole": "0.00 0.00 0.00 0.00 0.00 0.00 0.01 0.03 0.09 0.18 0.33 0.46 0.50 0.51 0.63 0.81 0.91 0.83 0.63 0.52 0.50 0.53 0.54 0.62 0.74 0.85 0.96 1.12 1.25 1.23 1.03 0.75 0.62 0.59 0.58 0.56 0.54 0.53 0.53 0.50 0.49", "LAK, whole hole": "0.00 0.00 0.00 0.00 0.00 0.00 0.00 0.02 0.08 0.18 0.32 0.44 0.50 0.59 0.74 0.84 0.78 0.69 0.58 0.51 0.57 0.66 0.78 0.97 1.12 1.03 0.90 0.82 0.76 0.64 0.52 0.47 0.41 0.40 0.43 0.45 0.45 0.43 0.42 0.42 0.41"}, "peaks_in_eV_(and_Mb)": {"r²SCAN, whole hole": "535.5 (0.84), 540.0 (1.17), 545.3 (0.44)", "r²SCAN, half a hole": "536.1 (0.91), 542.2 (1.26)", "LAK, whole hole": "535.5 (0.84), 540.0 (1.12), 545.6 (0.45)"}, "edge_eV": {"r²SCAN, whole hole": 532.72, "r²SCAN, half a hole": 532.74, "LAK, whole hole": 532.77}, "mean_energy_eV": {"r²SCAN, whole hole": 539.88, "r²SCAN, half a hole": 540.42, "LAK, whole hole": 539.87}}, "change_from_the_perfect_film_eV": {"edge": {"r²SCAN, whole hole": 1.45, "r²SCAN, half a hole": 1.49, "LAK, whole hole": 1.57}, "mean energy": {"r²SCAN, whole hole": 1.23, "r²SCAN, half a hole": 1.63, "LAK, whole hole": 1.26}}, "run_times": ["r²SCAN ground state, with core levels and field gradients, in VASP, 2 runs (168 to 169 atoms): 440 to 908 s each on 16 vCPUs (AMD EPYC).", "r²SCAN single point with a core hole, and its absorption at that density, in VASP, 2 runs (168 to 169 atoms): 1,835 to 1,947 s each on 16 vCPUs (Intel Xeon).", "r²SCAN single point with half a core hole, and its absorption at that density, in VASP, 2 runs (168 to 169 atoms): 1,910 to 2,615 s each on 16 vCPUs (Intel Xeon).", "LAK single point with a core hole, and its absorption at that density, in VASP, 2 runs (168 to 169 atoms): 2,935 to 2,972 s each on 16 vCPUs (AMD EPYC).", "LAK ground state, with core levels and field gradients, in VASP, 2 runs (168 to 169 atoms): 636 to 1,064 s each on 16 vCPUs (AMD EPYC, Intel Xeon)."]}